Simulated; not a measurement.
{"series": "Mn in place of Si at the grain boundaries of CoSi2 (fluorite)", "what_changes": "the boundary", "about": "These values are gathered from the members' own records, and the series may have further members that aren't given here. A pair of members is compared in the methods that have both. The methods disagree on it if two put it in opposite orders, each by more than any stated margin, and it's otherwise too close to tell if one is within that margin. Signs are counted likewise. A percentage is null where the mean size is within the margin. Agreement between methods doesn't show that they're right.", "quantities": [{"quantity": "segregation energy, in eV: the guest's lowest form at the boundary less its lowest in the bulk, so negative where it's bound", "methods_and_checks": ["r²SCAN relaxations, from a learned potential's search, with the other methods as single points on those structures, scaled to their own lattices. They're at 0 K, with one guest in a small periodic cell. A guest is kept to its named sort of site, in the bulk too, though it may prefer another. In our tests on 6 cases in conducting compounds, twice the area moved the lowest segregation energy by 0.03 eV on average (3% of the mean size, and at most 0.05 eV), and the change in the work of separation by 0.02 eV on average (2% of the mean size, and at most 0.03 eV). Harder searches on other potentials found a form over 0.05 eV lower, in the bulk or at the boundary, in 1 of 20 random cases, and on the faces in 1 of 20. The wider cells were of NiAl, RuAl and TiN, the searches were in those, ZrN and TaN, and neither had a silicide or an antisite. Too few measurements could be compared to pass or fail our segregation energies in conducting compounds. Against the only one, a loosely measured free energy in NiAl, r²SCAN bound the guest too strongly, by 438% of the measured size."], "members": [{"member": "Σ3 (112)[1-10] symmetric tilt boundary", "r²SCAN": -0.94, "PBEsol": -0.63, "RPBE": -0.72}, {"member": "Σ9 (221)[1-10] symmetric tilt boundary", "r²SCAN": -0.77, "PBEsol": -1.15, "RPBE": -0.92}, {"member": "Σ11 (113)[1-10] symmetric tilt boundary", "r²SCAN": -0.69, "PBEsol": -0.22, "RPBE": -0.42}, {"member": "Σ5 (310)[001] symmetric tilt boundary", "r²SCAN": -0.99, "RPBE": -0.59}], "agreement": {"margin": 0.05, "RPBE against r²SCAN": {"on_each_member's_sign": {"agree": 4, "disagree": 0}, "on_each_pair's_order": {"agree": 3, "disagree": 2, "too_close_to_tell": 1}, "mean_difference": 0.185, "mean_absolute_difference_as_percent_of_the_mean_size": 30.7, "mean_absolute_difference_in_changes_between_members_as_percent_of_their_mean_size": 158.9}, "PBEsol against r²SCAN": {"on_each_member's_sign": {"agree": 3, "disagree": 0}, "on_each_pair's_order": {"agree": 2, "disagree": 1}, "mean_difference": 0.133, "mean_absolute_difference_as_percent_of_the_mean_size": 48.3, "mean_absolute_difference_in_changes_between_members_as_percent_of_their_mean_size": 340.0}}}, {"quantity": "change in the ideal work of separation, in eV for each guest, when the boundary is parted into two free faces, with the guest in its lowest form on or just under either face", "methods_and_checks": ["r²SCAN relaxations, from a learned potential's search, with the other methods as single points on those structures, scaled to their own lattices. They're at 0 K, with one guest in a small periodic cell. A guest is kept to its named sort of site, in the bulk too, though it may prefer another. In our tests on 6 cases in conducting compounds, twice the area moved the lowest segregation energy by 0.03 eV on average (3% of the mean size, and at most 0.05 eV), and the change in the work of separation by 0.02 eV on average (2% of the mean size, and at most 0.03 eV). Harder searches on other potentials found a form over 0.05 eV lower, in the bulk or at the boundary, in 1 of 20 random cases, and on the faces in 1 of 20. The wider cells were of NiAl, RuAl and TiN, the searches were in those, ZrN and TaN, and neither had a silicide or an antisite. Too few measurements could be compared to pass or fail our changes to cohesion in conducting compounds. r²SCAN had the right sign for 0 of 2 guests that mechanical tests find to strengthen NiAl's boundaries, or for 2 of 2 with the guest left where the cut finds it. No other compound was checked."], "members": [{"member": "Σ3 (112)[1-10] symmetric tilt boundary", "note": "So its faces are metastable, and the value of a guest that disturbs them is unsure by up to about 0.9 eV.", "r²SCAN": -0.44, "PBEsol": -0.9, "RPBE": -0.65}, {"member": "Σ9 (221)[1-10] symmetric tilt boundary", "r²SCAN": -0.04, "PBEsol": 0.47, "RPBE": 0.22}, {"member": "Σ11 (113)[1-10] symmetric tilt boundary", "r²SCAN": -0.95, "PBEsol": -1.32, "RPBE": -0.81}, {"member": "Σ5 (310)[001] symmetric tilt boundary", "r²SCAN": -0.67, "RPBE": -1.07}], "agreement": {"margin": 0.05, "RPBE against r²SCAN": {"on_each_member's_sign": {"agree": 3, "disagree": 0, "too_close_to_tell": 1}, "on_each_pair's_order": {"agree": 5, "disagree": 1}, "mean_difference": -0.0525, "mean_absolute_difference_as_percent_of_the_mean_size": 48.1, "mean_absolute_difference_in_changes_between_members_as_percent_of_their_mean_size": 78.7}, "PBEsol against r²SCAN": {"on_each_member's_sign": {"agree": 2, "disagree": 0, "too_close_to_tell": 1}, "on_each_pair's_order": {"agree": 3, "disagree": 0}, "mean_difference": -0.107, "mean_absolute_difference_as_percent_of_the_mean_size": 93.7, "mean_absolute_difference_in_changes_between_members_as_percent_of_their_mean_size": 106.6}}}]}